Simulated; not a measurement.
{"formula": "K4SiO4", "space_group": "P2_1/c", "property": "electric field gradients and quadrupole couplings", "method": {"name": "r²SCAN", "program": "dft", "known_error": "In our tests on 74 crystals, 83 quadrupole couplings of various elements lay typically 10% from the measured ones, and within 25% four times in five, though small ones can be far off."}, "notes": ["The gradients are for atoms at rest. Vzz is the tensor's principal value of largest size. A coupling is the size of eQVzz/h, for the isotope's tabulated quadrupole moment Q (Stone, IAEA, INDC(NDS)-0833, 2021). A site's number counts its element's sites in the structure's order.", "The remaining notes are on the crystal's structure and ground state.", "The gap in r²SCAN is typically 20 to 30% too narrow, by our tests."], "values": {"sites": {"K1": {"Vzz_1e21_V_per_m2": 5.04, "asymmetry": 0.27, "Vzz_axis": "at 62° to its shortest bond (to O)", "isotope": "39K", "quadrupole_coupling_size_MHz": 7.34, "highest_NQR_line_MHz": 3.72}, "K2": {"Vzz_1e21_V_per_m2": -3.23, "asymmetry": 0.7, "Vzz_axis": "at 70° to its shortest bond (to O)", "isotope": "39K", "quadrupole_coupling_size_MHz": 4.71, "highest_NQR_line_MHz": 2.54}, "K3": {"Vzz_1e21_V_per_m2": -3.46, "asymmetry": 0.29, "Vzz_axis": "towards a neighbouring O", "isotope": "39K", "quadrupole_coupling_size_MHz": 5.04, "highest_NQR_line_MHz": 2.55}, "K4": {"Vzz_1e21_V_per_m2": 3.91, "asymmetry": 0.42, "Vzz_axis": "at 53° to its shortest bond (to O)", "isotope": "39K", "quadrupole_coupling_size_MHz": 5.7, "highest_NQR_line_MHz": 2.93}, "Si": {"Vzz_1e21_V_per_m2": 0.61, "asymmetry": 0.41}, "O1": {"Vzz_1e21_V_per_m2": 4.19, "asymmetry": 0.18, "isotope": "17O", "quadrupole_coupling_size_MHz": 2.59, "highest_NQR_line_MHz": 0.773}, "O2": {"Vzz_1e21_V_per_m2": 3.89, "asymmetry": 0.33, "isotope": "17O", "quadrupole_coupling_size_MHz": 2.41, "highest_NQR_line_MHz": 0.707}, "O3": {"Vzz_1e21_V_per_m2": 4.18, "asymmetry": 0.33, "isotope": "17O", "quadrupole_coupling_size_MHz": 2.59, "highest_NQR_line_MHz": 0.759}, "O4": {"Vzz_1e21_V_per_m2": 3.99, "asymmetry": 0.18, "isotope": "17O", "quadrupole_coupling_size_MHz": 2.47, "highest_NQR_line_MHz": 0.736}}}, "structure": {"cell": {"a": 10.34, "b": 6.404, "c": 10.288, "beta": 112.56}, "sites": [["K", "4e", 0.065, 0.0894, 0.2008], ["K", "4e", 0.1582, 0.6112, 0.0801], ["K", "4e", 0.3699, 0.6701, 0.8894], ["K", "4e", 0.4251, 0.1885, 0.7947], ["Si", "4e", 0.2406, 0.131, 0.9885], ["O", "4e", 0.0887, 0.2325, 0.9709], ["O", "4e", 0.219, 0.4995, 0.3434], ["O", "4e", 0.3028, 0.5244, 0.6281], ["O", "4e", 0.3538, 0.1755, 0.5104]], "relaxed_in": "r²SCAN", "starting_structure": "a measured one from the Crystallography Open Database"}, "ground_state": {"method": "r²SCAN", "program": "dft", "energy_above_hull_meV_per_atom": 0, "magnetic_order": "none"}, "run_times": {"this_property": ["r²SCAN single point with electric field gradients (36 atoms, 72 k-points): 16 s on 16 vCPUs (AMD EPYC)."]}}